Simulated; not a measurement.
{"formula": "In2AlN3", "space_group": "Cmc2_1", "property": "quasiparticle band gap", "method": {"name": "G₀W₀ from r²SCAN, without phonons or spin–orbit coupling, but for the values that name the coupling", "program": "dft", "known_error": "In our tests on 16 semiconductors with heavy atoms, none an oxide, G₀W₀ from r²SCAN missed the measured band gap by 0.2 eV on average without spin–orbit coupling, and by 0.13 with it."}, "notes": ["For the gap with spin–orbit coupling, each band edge is moved as the coupling moves it in r²SCAN.", "The DFT code gives the quasiparticle levels, and our own scripts extrapolate them in plane waves and k-points and interpolate them onto a denser mesh of k-points."], "structure": {"cell": {"a": 10.206, "b": 5.874, "c": 5.442}, "sites": [["In", "8b", 0.1619, 0.1736, 0], ["Al", "4a", 0, 0.341, 0.4976], ["N", "4a", 0, 0.3681, 0.1487], ["N", "8b", 0.1512, 0.1817, 0.601]], "relaxed_in": "r²SCAN", "starting_structure": "a calculated one from the Alexandria database"}, "values": {"band_gap_eV": 2.2, "gap_type": "direct", "valence_top_at": "Γ", "conduction_bottom_at": "Γ", "least_direct_gap_eV": 2.2, "numerical_error_eV": 0.06, "quasiparticle_weight_at_valence_top": 0.76, "quasiparticle_weight_at_conduction_bottom": 0.8, "gap_between_the_same_states_in_r²SCAN_eV": 1.36, "gap_between_the_same_states_with_bare_exchange_eV": 8.0, "band_gap_with_spin_orbit_eV": 2.2, "least_direct_gap_with_spin_orbit_eV": 2.2}, "ground_state": {"method": "r²SCAN", "program": "dft", "energy_above_hull_meV_per_atom": 12, "band_gap_eV": 1.36, "magnetic_order": "none"}, "notes_on_the_results": {"notes": ["On 90 k-points, with the screening and the empty bands cut off at 100 eV, G₀W₀'s gap is an unconverged 1.94 eV. Extrapolating the mesh, from 48 and 90 points, changes that by +0.02 eV. Extrapolating the basis, by runs with harder PAW files and cutoffs of up to 260 eV on a coarser mesh, and by a remainder that is fitted to higher cutoffs in small cells, changes it by +0.24 eV. The numerical error is about ±0.06 eV, mostly from the basis.", "Spin–orbit coupling changes r²SCAN's gap by under 0.02 eV."]}, "run_times": {"this_property": ["G₀W₀@r²SCAN quasiparticle energies with their ground state, 4 runs (12 atoms): from 12 s (6 k-points, 414 bands, 100 eV screening cutoff) to 48 s (6 k-points, 853 bands, 165 eV screening cutoff) on 4 vCPUs (AMD EPYC), summing to 2.1 min.", "G₀W₀@r²SCAN quasiparticle energies with their ground state, 2 runs (12 atoms): 27 s (90 k-points, 414 bands, 100 eV screening cutoff) and 88 s (6 k-points, 1,621 bands, 260 eV screening cutoff) on 16 vCPUs.", "r²SCAN single point with band energies (12 atoms, 72 k-points, bands at 33 k-points): 11 s on 4 vCPUs (Intel Xeon 6975P-C).", "r²SCAN+SOC single point with band energies (12 atoms, 72 k-points, with a search for the band edges over many further k-points): 8 s on 16 vCPUs (AMD EPYC).", "Together these used 42 vCPU-minutes."]}}